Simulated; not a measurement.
{"formula": "La2ZnIrO6", "space_group": "R-3", "property": "electric field gradients and quadrupole couplings", "method": {"name": "r²SCAN", "program": "dft", "known_error": "These runs use the DFT code's usual PAW data, as the ground state did."}, "notes": ["The gradients are for atoms at rest. Vzz is the tensor's principal value of largest size. A coupling is the size of eQVzz/h, for the isotope's tabulated quadrupole moment Q (Stone, IAEA, INDC(NDS)-0833, 2021).", "Spin–orbit coupling is left out, which can move the gradients at and beside Ir. In our tests it moved some heavy elements' by next to nothing, and Bi's in Bi₂Se₃ by over half.", "The gradient at Ir depends on how its open d shell is filled, which spin–orbit coupling, left out here, can change. In our tests on four salts of Fe with nearly degenerate d orbitals, the splittings were mostly 1.6 to 3 times too large.", "The remaining notes are on the crystal's structure and ground state.", "The magnetic orders were compared without spin–orbit coupling, which is strong on Ir, and can change which is lowest.", "r²SCAN can choose the wrong magnetic order, or give one to a crystal that really has none."], "caution": "The crystal's structure or ground state is in some doubt; see the notes after the results.", "values": {"sites": {"La": {"Vzz_1e21_V_per_m2": 11.4, "asymmetry": 0.33, "isotope": "139La", "quadrupole_coupling_size_MHz": 56.8, "highest_NQR_line_MHz": 12.0}, "Zn": {"Vzz_1e21_V_per_m2": 1.87, "asymmetry": 0.24, "isotope": "67Zn", "quadrupole_coupling_size_MHz": 5.52, "highest_NQR_line_MHz": 1.64}, "Ir": {"Vzz_1e21_V_per_m2": -26.4, "asymmetry": 0.76, "Vzz_axis": "at 78° to its shortest bond (to O)", "isotope": "191Ir", "quadrupole_coupling_size_MHz": 520, "highest_NQR_line_MHz": 284}, "O": {"Vzz_1e21_V_per_m2": 9.28, "asymmetry": 0.2, "isotope": "17O", "quadrupole_coupling_size_MHz": 5.74, "highest_NQR_line_MHz": 1.71}}}, "structure": {"cell": {"a": 5.717, "c": 13.228}, "sites": [["La", "6c", 0, 0, 0.2511], ["Zn", "3a", 0, 0, 0], ["Ir", "3b", 0, 0, 0.5], ["O", "18f", 0.0047, 0.4197, 0.2487]], "relaxed_in": "r²SCAN", "starting_structure": "a calculated one from the Alexandria database"}, "ground_state": {"method": "r²SCAN", "program": "dft", "energy_above_hull_meV_per_atom": 25, "magnetic_order": "ferromagnetic", "kind_of_order_is_decided_in_this_method": false}, "notes_on_the_results": {"notes": ["By Löwdin's projections in the DFT code, Ir's d orbitals hold 7.04 electrons, and dxy + dx²−y² − (dxz + dyz)/2 − dz² is −0.52, with z along the axis of Vzz. These counts move charge from anions to cations, so they compare only between sites with like neighbours, and to about 0.03 electron. A positive imbalance makes Vzz more positive, but uneven p orbitals, which aren't counted, often outweigh it.", "The gradient at Ir is less sure than the known error says.", "The gradients are those of the magnetic state, whose order, uneven filling of the orbitals or slight distortion can give a site a gradient or an asymmetry that the structure's symmetry forbids. Where it makes a site's atoms differ, the largest is given. Vzz runs from +8.09 to +9.28 at O. An NQR line leaves out the hyperfine field of that order, which would split it.", "The remaining notes are on the crystal's structure and ground state.", "Another structure of this formula, one from the Materials Project in space group P2_1/c, lies 13 meV per atom below the crystal.", "The magnetic order is undecided, since the lowest states are too close to rank with confidence.", "A distortion to a lower symmetry strains the crystal by up to 0.9% and shifts atoms by up to 0.04 Å, which is averaged out in the structure that is given.", "Without a U, the gap in r²SCAN of a compound with moments on an open d shell can be several times too narrow.", "We don't give the band gap with spin–orbit coupling, which is in doubt."]}, "run_times": {"this_property": ["r²SCAN single point with electric field gradients (10 atoms, 15×15×15 k-mesh, spin-polarised): 7.5 min on 16 vCPUs (Intel Xeon).", "r²SCAN single point with electric field gradients on a coarser k-mesh as a check (10 atoms, 1,452 k-points, spin-polarised): 1.8 min on 16 vCPUs (Intel Xeon).", "r²SCAN single point (10 atoms, 9×9×9 k-mesh, spin-polarised): 65 s on 16 vCPUs (AMD EPYC).", "Together these used 2.8 vCPU-hours."]}}